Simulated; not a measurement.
{"formula": "K2SnSbH", "space_group": "P2_1/m", "property": "refractive index and optical absorption", "method": {"name": "r²SCAN+rVV10 by independent particles, moved to HSE06's gap, without excitons, local fields, phonons or spin–orbit coupling", "program": "dft", "known_error": "In our tests on 54 crystals with direct gaps over 1.2 eV, it missed the refractive index measured below the gap by 3% on average, while Abbe numbers were about a quarter too high, and absorption near the edge was often only half the measured."}, "notes": ["If p, d or f levels of Sb form a band edge, spin–orbit coupling mixes them, which can brighten a weak or forbidden transition, though not one that parity forbids, and can shrink the spread between polarisations.", "Coordinates of k are in the reciprocal axes of the conventional cell.", "The remaining notes are on the crystal's structure and ground state.", "Without spin–orbit coupling, a narrow gap in r²SCAN+rVV10 of a compound of Sb, Te, Hg or Tl can be too wide as well as too narrow."], "caution": "Some of these results are doubtful; see the notes after them.", "structure": {"cell": {"a": 6.857, "b": 4.395, "c": 10.612, "beta": 102.56}, "sites": [["K", "2e", 0.1997, 0.25, 0.4105], ["K", "2e", 0.7076, 0.25, 0.9319], ["Sn", "2e", 0.6645, 0.25, 0.3167], ["Sb", "2e", 0.1586, 0.25, 0.7965], ["H", "2e", 0.416, 0.25, 0.2079]], "relaxed_in": "r²SCAN+rVV10", "starting_structure": "a calculated one from the Alexandria database"}, "values": {"refractive_index_at_long_wavelengths": 2.63, "electronic_permittivity": 6.92, "refractive_index_at_589_nm": 3.26, "refractive_index_at_589_nm_by_polarisation": {"at 47° from a": 2.56, "at 35° from c": 2.99, "along b": 4.06}, "birefringence_at_long_wavelengths": 0.697, "birefringence_at_589_nm": 1.496, "abbe_number": null, "onset_of_direct_absorption_at_1_per_μm_eV": 1.16, "onset_above_band_gap_eV": 0.21, "onset_of_direct_absorption_at_10_per_μm_eV": 2.23, "direct_absorption_at_589_nm_per_μm": 5.2, "efficiency_of_an_ideal_solar_cell_0.5_μm_thick_by_direct_absorption_percent": 24.5}, "ground_state": {"method": "r²SCAN+rVV10", "program": "dft", "energy_above_hull_meV_per_atom": 0, "magnetic_order": "none"}, "notes_on_the_results": {"notes": ["Every transition is moved up by 0.25 eV, which makes the least direct gap 0.95 eV, as in HSE06. That is also its band gap.", "The transition across r²SCAN+rVV10's least direct gap, at the zone-boundary point k = (0.5, 0, −0.5), is weak: its Kane energy 2|p|²/m is 0.79 eV, as a mean over polarisations. The first transition at that point whose mean Kane energy is 1 eV or more lies 1.26 eV higher.", "Some polarisation reaches 1 per μm at 0.96 eV, and at 2.05 eV all of them do, a spread of 1.09 eV. The first polarisation lies at 17° from c and the last at 42° from a, 78° apart.", "Up to 8 eV, the mean ε₂, smoothed by 0.1 eV, has peaks of 9.9 at 3.1 eV and 8.0 at 4.3 eV.", "Light of 589 nm lies above the direct gap, so the index there is the real part of a complex one, which we haven't tested and which can change fast with the wavelength. The mean index rises by 0.3447 from 656 to 486 nm, for an Abbe number of 6.6, which doesn't count, since the crystal absorbs at or near those wavelengths.", "Sunlight (AM1.5G) offers 51.1 mA/cm² above the band gap of 0.95 eV, of which a film 500 nm thick on a mirror, with no reflection at its front, absorbs 40.8. With only the radiative loss of a perfect absorber with that gap, a film's efficiency would be 24.5%.", "The onsets share the error of HSE06's gap. In our tests on 27 semiconductors to which it gave under 1 eV, HSE06 missed the measured gap by 0.2 eV on average."]}, "run_times": {"this_property": ["HSE06 single point with band energies (10 atoms, 60 k-points, bands at 3 k-points): 19 s on 16 vCPUs (AMD EPYC).", "r²SCAN+rVV10 single point with independent-particle optics (10 atoms, 100 k-points, 50-point k-mesh for the optics, 103 bands, k·p interpolation between the k-points): 58 s on 4 vCPUs (AMD EPYC).", "r²SCAN+rVV10 single point with independent-particle optics (10 atoms, 100 k-points, 1 k-point for the optics, 17 empty bands): 28 s on 4 vCPUs (AMD EPYC).", "Together these used 11 vCPU-minutes."]}}